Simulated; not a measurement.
{"formula": "Rh8SbTe2", "space_group": "Immm", "property": "relaxed structure and formation energy", "method": {"name": "r²SCAN", "program": "our DFT code", "known_error": "On compounds other than oxides and halides in our tests, it missed measured formation enthalpies by 0.06 eV per atom and volumes by 1.6% on average. Its competing phases and elements may have used any of our builds. Put on one zero, their energies agreed within 0.13 meV per atom in nine of ten, but about one magnetic run in fifty ended in another state."}, "notes": ["A learned potential took the relaxation's first steps, and DFT finished it. No distortion of lower symmetry was looked for, except any that an order of spins or orbitals brings, so the crystal may be unstable against one.", "The values with spin–orbit coupling rest on a further run, with no atom moved. All the others leave it out. In our tests on six compounds, our DFT code and VASP differed by 0.01 eV per atom on average in the coupling's effect on the formation energy.", "The hull is built from a list of measured and predicted phases of these elements, in the same method. Most of those were relaxed by a learned potential and then loosely by DFT, which in a few left the potential's cell as it was.", "In our tests the cohesive energies of 22 transition metals missed by 0.4 eV per atom on average, and a compound carries its elements' errors in proportion.", "The states at the Fermi level are averaged over about 0.1 eV.", "A label such as Rh1 counts that element's sites, in the structure's order.", "The formation energy is relative to fcc Rh, rhombohedral Sb and trigonal Te.", "Our list of phases has no other structure of this formula, so none was compared."], "structure": {"cell": {"a": 3.916, "b": 7.397, "c": 12.232}, "sites": [["Rh", "4g", 0, 0.2583, 0], ["Rh", "4i", 0, 0, 0.1596], ["Rh", "8l", 0, 0.2424, 0.3297], ["Sb", "2b", 0, 0.5, 0.5], ["Te", "4j", 0.5, 0, 0.3423]], "relaxed_in": "r²SCAN", "before_relaxation": {"source": "a calculated one from the Alexandria database", "space_group": "Immm", "cell": {"a": 4.078, "b": 7.242, "c": 12.256}, "sites": [["Rh", "4g", 0, 0.2914, 0], ["Rh", "4i", 0, 0, 0.1456], ["Rh", "8l", 0, 0.2374, 0.3319], ["Sb", "2b", 0, 0.5, 0.5], ["Te", "4j", 0.5, 0, 0.3267]]}}, "values": {"formation_energy_eV_per_atom": -0.154, "energy_above_hull_meV_per_atom": 92, "cohesive_energy_eV_per_atom": 4.76, "band_gap_eV": 0.0, "states_at_fermi_level_per_eV_per_atom": 0.86, "unenhanced_sommerfeld_coefficient_mJ_per_K2_per_mol_of_atoms": 2.02, "density_g_per_cm3": 11.25, "volume_Å3_per_atom": 16.11, "magnetic_order": "none", "formation_energy_with_spin_orbit_eV_per_atom": -0.144, "band_gap_with_spin_orbit_eV": 0.0, "states_at_fermi_level_with_spin_orbit_per_eV_per_atom": 0.86, "dimensions_of_bonding": 3, "is_polar": false, "nearest_neighbours_Å": {"Rh–Te": 2.63, "Rh–Rh": 2.73, "Rh–Sb": 2.74}, "neighbours": {"Rh1": "2 Te at 2.63 Å, 6 Rh (2 at 2.73 and 4 at 2.86 Å) and 2 Sb at 2.74 Å", "Rh2": "8 Rh (2 at 2.73, 4 at 2.74 and 2 at 2.75 Å), 2 Sb at 2.77 Å and 2 Te at 2.97 Å [2 more Te at 3.70 Å]", "Rh3": "3 Te (2 at 2.66 and 1 at 2.84 Å), 7 Rh at 2.74 to 2.86 Å and 1 Sb at 2.82 Å", "Sb": "12 Rh (4 at 2.74, 4 at 2.77 and 4 at 2.82 Å) [cuboctahedron]", "Te": "10 Rh at 2.63 to 2.97 Å"}, "shortest_distances_of_other_pairs_Å": {"Sb–Sb": 3.92}, "lowest_mixture_of_other_formulas": [{"formula": "Rh", "share_of_atoms": 0.409}, {"formula": "RhTe", "space_group": "P2_1/c", "share_of_atoms": 0.364, "formation_energy_eV_per_atom": -0.397, "structure_is_by_analogy": true}, {"formula": "Rh3Sb2", "space_group": "Cmcm", "share_of_atoms": 0.227, "formation_energy_eV_per_atom": -0.449, "structure_is_from": "our own calculations"}], "energy_above_that_mixture_meV_per_atom": 92}, "notes_on_the_results": {"notes": ["Through its 2 Te, Rh1 shares an edge with 1 Rh, and corners with 16 Rh (Rh–Te–Rh 65 to 179°). Through its 2 Te, Rh2 shares edges with 2 Rh, and corners with 14 Rh (Rh–Te–Rh 56 to 123°). Through its 3 Te, Rh3 shares edges with 4 Rh, and corners with 19 Rh (Rh–Te–Rh 56 to 179°). That count leaves out Sb.", "This is the lowest state found from 25 collinear starts. With the two compared states relaxed and with the full k-points, this state lies 8.6 meV per magnetic atom below parallel spins. The atoms that count as magnetic here are 1/4 of the Rh."]}, "run_times": {"relaxation_and_ground_state": ["The learned potential PET-MAD, first guess at the structure, which DFT may not use (11 atoms): 10 s on 4 vCPUs (AMD EPYC).", "Our DFT code, r²SCAN single point, 12 runs (11 atoms): from 8 s (192 k-points, light settings) to 38 s (192 k-points, spin-polarised, light settings) on 4 vCPUs (AMD EPYC), summing to 3.5 min.", "Our DFT code, r²SCAN single point, 20 runs (spin-polarised): from 8 s (11 atoms, 288 k-points, light settings) to 46 s (22 atoms, 120 k-points, light settings) on 16 vCPUs, summing to 8.2 min.", "Our DFT code, r²SCAN relaxation, 2 runs (11 atoms): 15 s (480 k-points, 8 steps) and 21 s (243 k-points, spin-polarised, 6 steps) on 16 vCPUs (AMD EPYC).", "Our DFT code, r²SCAN single point (11 atoms, 192 k-points, spin-polarised, light settings): 43 s on 16 vCPUs (AMD EPYC).", "Our DFT code, r²SCAN single point with band energies (11 atoms, 240 k-points, bands at 192 k-points): 17 s on 16 vCPUs (Intel Xeon).", "Our DFT code, r²SCAN single point with density of states (11 atoms, 135 k-points, 1,080-point k-mesh for the density of states): 8 s on 16 vCPUs (AMD EPYC).", "Our DFT code, r²SCAN+SOC single point with density of states (11 atoms, 135 k-points, 1,080-point k-mesh for the density of states): 37 s on 16 vCPUs (AMD EPYC).", "Together these used 3.1 vCPU-hours."]}}